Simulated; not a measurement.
{"material": "amorphous SiO₂/largely crystalline HfO₂ with an oxide layer of 75% La and 25% Ba", "family": "dipole layers between amorphous silica and largely crystalline hafnia", "design": {"dopant": "La", "codopant": "Ba", "share": 25}, "added_cations_1e14_per_cm2": {"Ba": 1.81, "La": 5.44}, "method": "Learned potentials made this structure. NEP89 quenched the two films, and PET-MAD relaxed them, and then, with every mass set to 25 u, melted the middle of the stack at 5000 K, held it at 3200 K for 4.5 ps, cooled it to 1400 K in 9 ps and then to 100 K, and relaxed it. r²SCAN at 500 eV (PAW, Γ point, dipole correction) then relaxed it for up to 12 steps, towards 0.12 eV/Å. Atoms tagged 0 stayed where the potentials put them, and those tagged 2 moved as one body. The undoped stacks' and crystalline oxides' values were calculated beforehand in the DFT code, with the same PAW files. A threshold shift is the vacuum step of a blank, which is the same stack with a layer of HfO₂, less this stack's.", "check_against_measurements": "This method missed its check: for six elements, differences between mean shifts were 0.32 V off, where 0.25 was allowed and predicting no change gives 0.44. That supports a large change's direction, and not its size. The other quantities are unchecked. No measured shift was compared for Ba.", "limits": "There is no silicon channel, gate metal or fixed charge, and the layer was put at the interface by hand. The potentials have no explicit long-range electrostatics. PET-MAD's energies favour large dipoles more than r²SCAN's do, so it probably exaggerates differences between layers. The slab's free faces can set its gap. The melt's height is fixed by an assumed volume for each oxide, which the added thickness mostly repeats.", "note": "This is one small glass. Its step scatters from glass to glass by 0.6 to 1.2 V, depending on the layer, so only the mean of many is a prediction. A state's shares are as the DFT code divides it among the atoms, and another division would give other shares.", "zero_of_the_shifts": "The blank only adds HfO₂ to HfO₂, which should shift nothing, yet its vacuum step lies 0.26 ± 0.05 V from that of the stack with no layer, for an unknown cause. So the zero of these shifts is unsure by about that much, and those from the blank were mostly more negative than the measured ones.", "threshold_shift_of_all_cells_V": {"mean": -0.888, "standard_error": 0.074, "cells": 128, "mean_from_the_stack_with_no_layer": -0.624}, "r2SCAN": {"vacuum_step_hafnia_less_silica_eV": -1.511, "slab_gap_eV": 3.777, "highest_filled_state_shares": {"O": 0.94, "Si": 0.05, "Hf": 0.0, "La": 0.0, "Ba": 0.0}, "lowest_empty_state_shares": {"O": 0.42, "Si": 0.0, "Hf": 0.55, "La": 0.02, "Ba": 0.0}, "threshold_shift_V": -0.395, "largest_force_left_eV_per_angstrom": 0.755, "dopants": {"Ba": {"effective_coordination_number": 5.52, "oxygen_bond_angstrom": 2.713, "share_of_its_oxygens_on_Si": 0.82, "share_of_its_oxygens_on_Hf": 0.36}, "La": {"effective_coordination_number": 4.84, "oxygen_bond_angstrom": 2.395, "share_of_its_oxygens_on_Si": 0.32, "share_of_its_oxygens_on_Hf": 0.71}}, "Si_O_Si_bridges": 42, "oxygens_on_one_Si": 13, "O_O_bonds": 0}, "structure_from_the_learned_potentials": {"cell_angstrom": [10.5, 10.5, 30.0], "elements": "O O O O O Si O Si O O O O Si O Si O Si O Si O O O O Si O Si Si Si O Si O O O Si O Si Si O Si Si O O Si O O Si O Si O O O O O O O Si Si O O O O Si O O O O O O Si O O Si O Hf O O O O Hf Hf O O Hf O O Hf O O Hf O Hf O O O O O Hf O Hf O O O O O O O Hf O O O Hf Hf Hf O O Hf O Hf Hf O O O Hf Hf Hf O O O O O O Hf Hf Hf O O Hf O O O O O O Hf La O Ba O O Ba O La O O La La O O La O La O O", "tags": "0001011101010110011000000001011011100000001011011100110001011111101111011222212112112211212122221211222212212112211212122211112221121112111112121111111111111111111", "positions_angstrom": [[1.98, 3.914, 8.069], [7.871, 2.614, 8.186], [5.545, 5.747, 6.69], [8.112, 7.31, 10.618], [4.013, 0.08, 6.11], [3.373, 3.571, 12.241], [5.331, 5.818, 15.034], [2.017, 5.912, 11.027], [9.98, 6.447, 5.309], [6.718, 4.164, 13.346], [4.756, 4.007, 8.458], [5.8, 0.395, 10.409], [0.583, 4.335, 8.798], [5.577, 8.301, 10.574], [6.637, 7.202, 9.963], [0.914, 9.46, 9.048], [7.845, 2.907, 6.571], [2.493, 4.946, 12.301], [2.113, 10.46, 9.632], [8.814, 4.104, 6.05], [8.344, 1.584, 5.736], [6.611, 7.559, 8.368], [1.002, 4.284, 5.655], [5.262, 9.753, 6.726], [1.362, 9.98, 6.534], [8.335, 0.04, 6.258], [10.143, 5.045, 6.149], [0.971, 1.646, 11.962], [5.351, 8.254, 6.103], [9.174, 8.174, 14.941], [8.226, 1.584, 10.428], [2.798, 0.661, 8.362], [7.656, 4.672, 15.723], [7.074, 0.832, 11.298], [2.466, 2.262, 12.165], [9.176, 7.733, 5.947], [5.084, 4.227, 6.889], [10.095, 8.07, 7.244], [2.203, 3.553, 6.48], [0.196, 9.522, 7.599], [6.27, 3.27, 6.321], [4.989, 9.603, 8.314], [5.854, 2.807, 13.588], [9.394, 0.018, 7.513], [10.331, 2.745, 11.981], [4.601, 4.86, 9.849], [2.123, 1.965, 6.176], [6.761, 5.417, 14.448], [6.42, 1.795, 12.454], [4.293, 3.265, 13.55], [6.756, 10.362, 6.598], [8.835, 9.25, 5.329], [3.305, 5.88, 9.991], [9.505, 6.624, 15.535], [10.26, 2.956, 8.971], [2.582, 0.539, 6.763], [6.294, 7.138, 6.82], [3.356, 9.756, 10.408], [7.734, 7.048, 6.139], [0.667, 0.395, 12.975], [8.346, 4.219, 10.286], [9.246, 4.984, 15.411], [9.727, 4.28, 14.089], [8.351, 6.191, 18.17], [1.146, 0.854, 10.525], [10.331, 5.324, 7.751], [4.389, 3.715, 10.982], [0.815, 5.083, 10.219], [8.702, 2.866, 9.541], [6.198, 2.173, 15.021], [3.7, 4.014, 6.072], [4.935, 9.626, 9.918], [8.801, 2.08, 21.104], [1.856, 7.362, 23.164], [5.353, 0.679, 24.691], [0.105, 0.993, 22.865], [5.352, 3.486, 24.629], [7.75, 6.421, 13.709], [8.856, 2.112, 23.159], [7.257, 3.362, 20.567], [5.342, 3.475, 17.647], [1.853, 0.68, 24.686], [4.349, 3.353, 19.314], [2.062, 6.826, 16.401], [5.357, 8.74, 24.637], [5.356, 7.363, 23.168], [5.403, 2.481, 20.872], [10.205, 4.637, 16.684], [3.606, 10.028, 24.263], [1.816, 7.248, 20.99], [0.107, 10.03, 24.261], [9.796, 8.297, 13.458], [3.605, 0.994, 22.871], [8.856, 5.927, 24.689], [5.351, 5.926, 24.691], [7.109, 8.771, 22.686], [0.315, 6.918, 17.204], [0.105, 6.246, 22.869], [6.917, 2.295, 16.914], [5.543, 7.337, 21.01], [1.854, 5.926, 24.684], [3.605, 6.246, 22.869], [1.852, 3.487, 24.624], [7.105, 6.247, 22.876], [0.451, 5.81, 18.935], [3.599, 3.516, 22.674], [0.103, 4.776, 24.253], [4.567, 6.979, 18.17], [0.105, 8.767, 22.683], [6.526, 0.542, 17.692], [2.301, 1.346, 17.661], [3.601, 4.776, 24.255], [5.354, 2.112, 23.162], [1.929, 2.041, 21.068], [8.722, 1.601, 16.424], [7.106, 10.029, 24.267], [5.47, 10.298, 20.842], [1.854, 2.111, 23.155], [7.256, 9.48, 20.727], [1.858, 8.738, 24.632], [8.854, 3.488, 24.628], [0.1, 3.517, 22.67], [9.391, 4.443, 18.529], [3.848, 7.037, 20.006], [0.105, 1.319, 20.315], [9.169, 10.155, 20.224], [7.103, 3.52, 22.676], [7.105, 0.997, 22.877], [8.857, 8.739, 24.641], [0.511, 0.862, 18.358], [3.105, 0.013, 16.49], [7.103, 4.777, 24.26], [7.304, 6.466, 19.787], [3.459, 0.066, 20.77], [8.717, 7.65, 21.004], [8.86, 0.68, 24.688], [0.164, 8.504, 20.458], [3.52, 8.986, 19.529], [8.568, 4.95, 20.477], [3.318, 5.029, 19.775], [7.879, 3.061, 18.63], [3.614, 8.77, 22.681], [7.021, 8.526, 19.045], [8.856, 7.366, 23.169], [4.955, 9.386, 17.671], [7.931, 10.182, 12.015], [8.957, 1.557, 13.907], [6.02, 4.853, 19.858], [1.376, 10.096, 20.699], [1.894, 8.995, 14.316], [0.074, 8.431, 18.517], [8.91, 10.064, 17.477], [7.922, 8.963, 15.537], [3.681, 1.199, 19.102], [3.822, 5.308, 16.629], [9.728, 8.965, 11.322], [5.926, 5.742, 10.14], [10.416, 8.779, 15.943], [1.238, 4.717, 20.797], [1.298, 7.236, 11.554], [9.177, 5.235, 12.028], [0.13, 3.205, 19.52], [2.76, 3.25, 17.688]]}, "structure_after_r2SCAN": {"cell_angstrom": [10.5, 10.5, 30.0], "elements": "O O O O O Si O Si O O O O Si O Si O Si O Si O O O O Si O Si Si Si O Si O O O Si O Si Si O Si Si O O Si O O Si O Si O O O O O O O Si Si O O O O Si O O O O O O Si O O Si O Hf O O O O Hf Hf O O Hf O O Hf O O Hf O Hf O O O O O Hf O Hf O O O O O O O Hf O O O Hf Hf Hf O O Hf O Hf Hf O O O Hf Hf Hf O O O O O O Hf Hf Hf O O Hf O O O O O O Hf La O Ba O O Ba O La O O La La O O La O La O O", "tags": "0001011101010110011000000001011011100000001011011100110001011111101111011222212112112211212122221211222212212112211212122211112221121112111112121111111111111111111", "positions_angstrom": [[1.98, 3.914, 8.069], [7.871, 2.614, 8.186], [5.545, 5.747, 6.69], [8.064, 7.274, 10.668], [4.013, 0.08, 6.11], [3.484, 3.487, 12.308], [5.572, 5.691, 15.503], [2.044, 5.8, 11.086], [9.98, 6.447, 5.309], [6.94, 4.452, 13.51], [4.756, 4.007, 8.458], [5.75, 0.462, 10.497], [0.583, 4.335, 8.798], [5.596, 8.335, 10.573], [6.606, 7.188, 9.966], [0.914, 9.46, 9.048], [7.845, 2.907, 6.571], [2.57, 4.856, 12.341], [2.133, 10.452, 9.619], [8.814, 4.104, 6.05], [8.344, 1.584, 5.736], [6.611, 7.559, 8.368], [1.002, 4.284, 5.655], [5.262, 9.753, 6.726], [1.362, 9.98, 6.534], [8.335, 0.04, 6.258], [10.143, 5.045, 6.149], [1.069, 1.589, 11.945], [5.351, 8.254, 6.103], [8.998, 7.898, 15.021], [8.284, 1.416, 10.355], [2.798, 0.661, 8.362], [8.06, 4.678, 15.901], [7.078, 0.902, 11.331], [2.529, 2.198, 12.418], [9.176, 7.733, 5.947], [5.084, 4.227, 6.889], [10.095, 8.07, 7.244], [2.203, 3.553, 6.48], [0.196, 9.522, 7.599], [6.27, 3.27, 6.321], [4.989, 9.603, 8.314], [6.148, 3.002, 13.656], [9.394, 0.018, 7.513], [10.396, 2.656, 12.0], [4.596, 4.81, 9.87], [2.123, 1.965, 6.176], [6.998, 5.479, 14.847], [6.686, 2.057, 12.426], [4.552, 3.316, 13.527], [6.756, 10.362, 6.598], [8.835, 9.25, 5.329], [3.294, 5.825, 10.022], [9.999, 6.504, 15.453], [10.26, 2.956, 8.971], [2.582, 0.539, 6.763], [6.294, 7.138, 6.82], [3.357, 9.717, 10.391], [7.734, 7.048, 6.139], [0.691, 0.19, 12.727], [8.33, 4.046, 10.381], [9.648, 4.877, 15.427], [9.805, 4.244, 13.989], [9.343, 6.306, 18.105], [1.35, 1.069, 10.419], [10.331, 5.324, 7.751], [4.38, 3.619, 10.957], [0.826, 5.014, 10.253], [8.719, 2.763, 9.536], [6.589, 2.35, 15.062], [3.7, 4.014, 6.072], [4.947, 9.665, 9.926], [9.713, 2.313, 21.167], [2.787, 7.575, 23.226], [6.284, 0.892, 24.754], [1.036, 1.206, 22.927], [6.283, 3.699, 24.691], [7.821, 6.771, 14.277], [9.787, 2.325, 23.221], [8.131, 3.57, 20.595], [6.046, 3.528, 17.967], [2.784, 0.892, 24.749], [5.014, 3.362, 19.55], [2.335, 6.999, 16.132], [6.288, 8.952, 24.7], [6.288, 7.576, 23.23], [6.318, 2.697, 20.987], [10.725, 4.336, 16.493], [4.537, 10.241, 24.325], [2.702, 7.427, 21.01], [1.038, 10.243, 24.323], [9.663, 8.393, 13.588], [4.536, 1.207, 22.933], [9.787, 6.14, 24.751], [6.282, 6.139, 24.753], [8.04, 8.984, 22.748], [0.687, 7.103, 17.206], [1.036, 6.459, 22.931], [7.462, 2.397, 16.981], [6.551, 7.605, 21.049], [2.785, 6.139, 24.747], [4.536, 6.459, 22.931], [2.783, 3.7, 24.686], [8.036, 6.46, 22.938], [1.413, 5.74, 18.587], [4.53, 3.729, 22.736], [1.034, 4.988, 24.316], [5.126, 7.001, 18.182], [1.036, 8.98, 22.745], [7.164, 0.625, 17.746], [3.172, 1.28, 17.828], [4.532, 4.989, 24.317], [6.285, 2.325, 23.224], [2.703, 2.433, 21.15], [9.218, 1.641, 16.361], [8.038, 10.242, 24.329], [6.46, 10.529, 21.038], [2.785, 2.324, 23.218], [8.119, 9.566, 20.787], [2.79, 8.95, 24.695], [9.785, 3.701, 24.69], [1.031, 3.73, 22.733], [10.256, 4.387, 18.404], [4.802, 7.11, 20.109], [0.987, 1.508, 20.392], [10.022, 10.32, 20.344], [8.034, 3.733, 22.738], [8.036, 1.21, 22.94], [9.788, 8.952, 24.703], [1.302, 0.884, 18.427], [4.146, 0.062, 16.683], [8.034, 4.99, 24.322], [8.36, 6.618, 19.82], [4.47, 0.025, 20.876], [9.677, 7.783, 21.074], [9.791, 0.893, 24.75], [1.078, 8.773, 20.51], [4.556, 9.06, 19.637], [9.608, 5.062, 20.396], [4.092, 5.118, 19.883], [8.64, 3.128, 18.639], [4.545, 8.983, 22.744], [7.964, 8.628, 19.06], [9.788, 7.578, 23.231], [5.966, 9.149, 17.267], [7.78, 10.202, 12.133], [9.103, 1.343, 13.934], [6.996, 5.176, 20.019], [2.304, 10.316, 20.761], [1.787, 8.547, 14.112], [0.816, 8.527, 18.588], [9.561, 10.218, 17.594], [7.871, 8.722, 15.866], [4.443, 1.358, 19.373], [3.844, 5.383, 17.011], [9.558, 8.995, 11.458], [5.896, 5.732, 10.156], [10.367, 8.762, 16.016], [1.902, 4.924, 20.774], [1.264, 7.073, 11.666], [9.218, 5.101, 12.024], [0.978, 3.271, 19.437], [3.455, 3.213, 17.778]]}, "run_times": ["melt and quench of 2 cells with the learned potential PET-MAD, 64 runs (163 atoms): 2,052 to 6,384 s each on 4 vCPUs (AMD EPYC, Intel Xeon).", "r²SCAN relaxation, 128 runs (163 atoms): 150 to 1,364 s each on 16 vCPUs (AMD EPYC, Intel Xeon).", "HSE06 single point, 4 runs (163 atoms): 572 to 714 s each on 16 vCPUs (AMD EPYC)."]}